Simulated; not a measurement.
{"fragment": "(CH3)3CNH", "formula": "C4H10N", "face": "Mo(111)", "about": "Part of a network of reactions for the thermal atomic layer deposition of Mo on itself. The slab was cut from the crystal at rev-vdW-DF2's lattice (a = 3.149 Å), and is 9.7 Å thick, with its lowest 50% of atoms held. In rev-vdW-DF2 its surface energy is 8% above that of the lowest face that was tried, (110). In rev-vdW-DF2's tests of this slab with Cl, CO and an adatom, a finer k-mesh than the energies' moved an energy of adsorption by up to 0.03 eV (1.5%), a wider cell (where the site was the same) by 0.010 eV (0.6%), and more held layers by 0.06 eV (3.7%), where the percentages are of those energies' mean size.", "method": "Plane-wave PAW DFT. rev-vdW-DF2 made the structures and vibrations, from starts that learned potentials proposed, and r²SCAN+rVV10, optB88-vdW and RPBE are single points on those structures. optB88-vdW is close kin to rev-vdW-DF2, so their agreement shows little, and RPBE has no dispersion, so it binds large fragments too weakly. A star marks what is adsorbed. Each fragment is alone in its cell on a clean face, where a film that grows is crowded and rough. Energies are electronic, with no zero-point energy unless they say so. The slab is Mo84, with its lowest 42 atoms held, in a cell of 1.20 nm² by 27.5 Å, with a dipole correction. Its k-mesh is 2×2 shifted for structures and 3×3 shifted for energies, which are extrapolated from a Gaussian smearing of 0.2 eV. Each energy had a search for lower electronic states. rev-vdW-DF2's also tested for a magnet, and the other methods have spin only where it found one. Free molecules and solids were relaxed in rev-vdW-DF2 too, in cells and meshes of their own, and each method has one cutoff for them and the slab. Atoms count as bonded within 1.22 times the sum of their covalent radii plus 0.1 Å, and hollows of different stacking aren't told apart. Wavenumbers are with the slab held still, so by the reduced mass the stretch of a bond to one of its atoms is too low, by up to about half where that atom is much the lighter.", "search": "The learned potential PET-MAD relaxed 112 starts, which were made by docking it at random sites. It then tried 96 changes to the lowest. Another learned potential relaxed 144 more starts. DFT relaxed 5 of the proposed structures.", "known_errors": ["Against 9 binding energies of H, O and small molecules on Ru, Rh and Ir, derived from measurements, the mean absolute error was 0.33 eV (29% of the mean size) in rev-vdW-DF2, 0.49 (43%) in r²SCAN+rVV10, 0.33 (29%) in optB88-vdW and 0.29 (25%) in RPBE. In rev-vdW-DF2, all of them were too strong. RPBE's error is mostly that of NH₃ and two alkanes, which it binds too weakly or not at all. In rev-vdW-DF2, 7 differences between them of over 0.2 eV (0.61 on average) were 25% off, and 100% had the right sign. So rev-vdW-DF2 missed our pass mark (0.2 eV and 25%, with differences under 50% off and 85% right in sign). Trends between faces are barely tested. No measured case had a halogen, a precursor or a large ligand, or was on Mo or a compound.", "A random 75 early fragments were searched again, about three times as hard and from another seed. In rev-vdW-DF2 that found a state over 0.1 eV lower (3% of a mean formation energy) in 6 of them, by at most 0.8 eV. The larger ones among them had had about 50 to 65 starts on PET-MAD, where later ones have 112."], "formation_energy_eV": {"reaction": "4 CH4(g) + NH3(g) → (CH3)3CNH* + 4.5 H2(g)", "rev-vdW-DF2": 1.0, "r²SCAN+rVV10": 1.11, "optB88-vdW": 0.95, "RPBE": 2.85, "range": "1.90 eV, 129% of their mean size (0.16 eV without RPBE)", "signs": "agree"}, "in_rev-vdW-DF2": {"bonded": "N to 2 Mo", "bonds_to_the_slab_Å": {"N14–Mo(s)": [2.19, 2.24]}, "own_bonds_Å": {"C1–C5": 1.53, "C5–C6": 1.53, "C5–C10": 1.54, "C5–N14": 1.49}, "bader_charge_e": -0.57, "bader_charges_e": {"C1": -0.05, "C5": 0.35, "C6": 0.01, "C10": 0.01, "N14": -1.16}, "work_function_eV": {"clean": 4.27, "with_it": 3.64}, "d_band_centre_of_the_bonded_atoms_when_clean_eV": -0.15, "largest_move_of_a_slab_atom_Å": 0.12, "wavenumbers_cm-1": "50 80 82 147 185 219 258 298 320 362 417 449 506 534 689 750 876 903 909 957 983 1029 1139 1158 1218 1281 1311 1344 1366 1396 1421 1434 1438 1450 1481 2744 2807 2906 2913 2977 2981 2995 2999 3006 3219", "structure_Å": "C1 0.00 0.00 2.43; H2 -0.85 -0.56 1.97; H3 0.93 -0.04 1.81; H4 0.23 -0.50 3.38; C5 -0.42 1.46 2.64; C6 -1.73 1.49 3.44; H7 -2.05 2.53 3.61; H8 -1.61 1.01 4.42; H9 -2.53 0.96 2.89; C10 0.69 2.21 3.40; H11 0.87 1.77 4.39; H12 1.64 2.16 2.83; H13 0.41 3.26 3.53; N14 -0.64 2.12 1.32; H15 -1.27 2.92 1.47; Mo(s) -0.72 1.20 -0.67; Mo(s) 0.90 3.15 0.07"}, "run_times": ["a search for a fragment's poses with the learned potential PET-MAD (99 atoms): 754 s on 16 vCPUs (Intel Xeon).", "relaxations with a learned potential, and not DFT (99 atoms): 23 s on one shared H100.", "rev-vdW-DF2 relaxation of a slab, 6 runs (84 to 99 atoms): 71 to 620 s each on 16 vCPUs (AMD EPYC, Intel Xeon).", "rev-vdW-DF2 single point on a slab, with a search for lower electronic states, 3 runs (84 to 99 atoms): 73 to 595 s each on 16 vCPUs (AMD EPYC, Intel Xeon).", "r²SCAN+rVV10 single point on a slab, with a search for lower electronic states, 2 runs (84 to 99 atoms): 220 to 242 s each on 16 vCPUs (AMD EPYC).", "optB88-vdW single point on a slab, with a search for lower electronic states, 2 runs (84 to 99 atoms): 70 to 145 s each on 16 vCPUs (AMD EPYC, Intel Xeon).", "RPBE single point on a slab, with a search for lower electronic states, 2 runs (84 to 99 atoms): 80 to 82 s each on 16 vCPUs (AMD EPYC).", "rev-vdW-DF2 force constants of an adsorbate by finite differences in the DFT code, 3 runs (99 atoms): 491 to 1,350 s each on 16 vCPUs (AMD EPYC, Intel Xeon)."]}